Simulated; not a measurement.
{"formula": "Zr6CuZn5", "space_group": "Immm", "property": "orbital make-up of the electronic states", "method": {"name": "r²SCAN, with Löwdin's projections of the states", "program": "our DFT code", "known_error": "In our tests on 61 crystals, our DFT code and VASP agreed within 0.05 eV on a centre and 1 point on a share nine times in ten, but another choice of orbitals often changes a share by 10 to 60% of itself, and typically moves a centre by 0.1 eV, or by 0.3 for an early metal's d and 0.7 for a metal's p."}, "notes": ["Our DFT code projects the states on free atoms' orbitals, made orthogonal by Löwdin's method, and our own script averages over energy, so counts and shares are approximate.", "A shell's centre is the mean energy of the middle 80% of its filled states, over all its element's atoms, and its marks are the means around their 10% and 90% points. Its count includes its share of the bonds, so a formally empty shell has one too.", "In our tests against measurement (in arXiv:1505.05245 and arXiv:2007.11150), r²SCAN put the d states of Zn and Cd 1.6 to 3.2 eV too high.", "Energies are from the Fermi level, and states are counted down to −12 eV, or −17 for Zr 4d and Zn 3d. A shell may have gaps between its marks, so its centre is a mean and needn't be a level. Weight in a distant band can pull a mark far out, and the centre too.", "Densities of states are of both spins, and are converged to about 5%, except beside narrow peaks and in dips. Those at the Fermi level are averaged over about 0.1 eV, so beside a steep edge they take in its tail.", "The rest of the states lies in shells that aren't named, such as most elements' outer s, or in no orbital, as between the atoms. Most metals' empty p shells aren't projected on, so their neighbours' counts and shares take in part of that weight."], "values": {"filled_shells": {"Zr 4d": {"electrons_per_atom": 3.5, "centre_eV": -1.6, "lower_mark_eV": -4.7, "upper_mark_eV": -0.2}, "Cu 3d": {"electrons_per_atom": 9.7, "centre_eV": -2.98, "lower_mark_eV": -3.3, "upper_mark_eV": -2.0}, "Zn 3d": {"electrons_per_atom": 9.9, "centre_eV": -7.18, "lower_mark_eV": -7.3, "upper_mark_eV": -7.0}}, "states_at_the_fermi_level_per_eV_per_atom": 0.58, "mean_states_per_eV_per_atom_in_ranges_from_the_fermi_level": {"−1.5 to 0 eV": 0.85, "−0.3 to 0 eV": 1.12, "0 to 0.3 eV": 0.29, "0 to 1.5 eV": 0.6}, "shares_at_the_fermi_level_percent": {"Zr 4d": 73, "Cu 3d": 3, "Zn 3d": 1, "the rest": 23}, "states_at_the_fermi_level_per_eV_per_atom_of_its_element": {"Zr 4d": 0.85, "Cu 3d": 0.22, "Zn 3d": 0.009}}, "structure": {"cell": {"a": 4.687, "b": 6.624, "c": 14.061}, "sites": [["Zr", "4g", 0, 0.2466, 0], ["Zr", "8l", 0, 0.2518, 0.3347], ["Cu", "2b", 0, 0.5, 0.5], ["Zn", "2c", 0.5, 0.5, 0], ["Zn", "4i", 0, 0, 0.1675], ["Zn", "4j", 0.5, 0, 0.3331]], "relaxed_in": "r²SCAN", "starting_structure": "a calculated one from the Alexandria database"}, "ground_state": {"method": "r²SCAN", "program": "our DFT code", "energy_above_hull_meV_per_atom": 19, "magnetic_order": "none"}, "notes_on_the_results": {"notes": ["Within 1.5 eV of the Fermi level the density of states, per eV and atom and averaged over about 0.1 eV, is highest (1.30) at −0.25 eV. It stays above half of that from −0.78 to −0.03 eV. Within 1.5 eV of the Fermi level it is lowest (0.15) at +0.30 eV."]}, "run_times": {"this_property": ["Our DFT code, r²SCAN single point with density of states (12 atoms, 8×8×8 k-mesh, 15×15×15 k-mesh for the density of states): 63 s on 16 vCPUs (AMD EPYC)."]}}